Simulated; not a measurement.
{"formula": "Ba2SiTe5", "space_group": "Pnma", "property": "relaxed structure and formation energy", "method": {"name": "r²SCAN+rVV10", "program": "dft"}, "notes": ["A learned potential took the relaxation's first steps, and DFT finished it. No distortion of lower symmetry was looked for, except any that an order of spins or orbitals brings, so the crystal may be unstable against one.", "The values with spin–orbit coupling rest on a further run, with no atom moved. All the others leave it out.", "The hull is built from a list of measured and predicted phases of these elements, in the same method. Most of those were relaxed by a learned potential and then loosely by DFT, which in a few left the potential's cell as it was.", "A label such as Te1 counts that element's sites, in the structure's order.", "The formation energy is relative to bcc Ba, diamond Si and trigonal Te.", "Our list of phases has no other structure of this formula, so none was compared."], "caution": "Some of these results are doubtful; see the notes after them.", "values": {"formation_energy_eV_per_atom": -1.136, "energy_above_hull_meV_per_atom": 0, "cohesive_energy_eV_per_atom": 3.86, "band_gap_eV": 0.33, "gap_is_direct": false, "least_direct_gap_eV": 0.59, "density_g_per_cm3": 5.54, "volume_Å3_per_atom": 35.22, "magnetic_order": "none", "formation_energy_with_spin_orbit_eV_per_atom": -1.129, "band_gap_with_spin_orbit_eV": 0.32, "least_direct_gap_with_spin_orbit_eV": 0.55, "dimensions_of_bonding": 3, "is_polar": false, "nearest_neighbours_Å": {"Si–Te": 2.5, "Te–Te": 2.81, "Ba–Te": 3.54}, "neighbours": {"Ba": "9 Te at 3.54 to 3.78 Å", "Si": "4 Te (2 at 2.50, 1 at 2.57 and 1 at 2.62 Å) [SiTe₄ tetrahedron, angles 103 to 128°]", "Te1": "2 Si at 2.57 and 2.62 Å (100° apart) and 2 Ba at 3.56 Å", "Te2": "1 Si at 2.50 Å and 4 Ba (2 at 3.63, 1 at 3.69 and 1 at 3.78 Å)", "Te3": "1 Te at 2.81 Å and 4 Ba (2 at 3.54 and 2 at 3.60 Å)"}, "shortest_distances_of_other_pairs_Å": {"Si–Si": 3.98}, "lowest_mixture_of_other_formulas": [{"formula": "Ba2Si2Te5", "space_group": "Pna2_1", "share_of_atoms": 0.562, "formation_energy_eV_per_atom": -1.046, "structure_is_by_analogy": true}, {"formula": "BaTe3", "space_group": "P-42_1m", "share_of_atoms": 0.25, "formation_energy_eV_per_atom": -1.085, "structure_is_from": "the Materials Project"}, {"formula": "BaTe2", "space_group": "I4/mcm", "share_of_atoms": 0.188, "formation_energy_eV_per_atom": -1.433, "structure_is_from": "the Materials Project"}], "energy_above_that_mixture_meV_per_atom": -7}, "structure": {"cell": {"a": 6.767, "b": 23.799, "c": 6.998}, "sites": [["Ba", "8d", 0.0049, 0.1008, 0.0121], ["Si", "4c", 0.3999, 0.25, 0.1008], ["Te", "4c", 0.0162, 0.25, 0.0496], ["Te", "8d", 0.0047, 0.1555, 0.5188], ["Te", "8d", 0.1453, 0.0031, 0.6429]], "relaxed_in": "r²SCAN+rVV10", "before_relaxation": {"source": "a guess, made by putting other elements into another crystal's structure, and relaxing or resizing it with learned potentials", "space_group": "Pnma", "cell": {"a": 6.802, "b": 24.094, "c": 6.999}, "sites": [["Ba", "8d", 0.005, 0.1017, 0.0111], ["Si", "4c", 0.4034, 0.25, 0.0988], ["Te", "4c", 0.0221, 0.25, 0.0505], ["Te", "8d", 0.0053, 0.1557, 0.5179], ["Te", "8d", 0.1444, 0.0029, 0.6434]]}}, "notes_on_the_results": {"notes": ["With a gap as narrow as this crystal's, r²SCAN+rVV10 can put the wrong valley lowest, as it does in Ge.", "Through its 9 Te, Ba shares faces with 5 Ba, edges with 2 Si, and corners with 9 Ba and 2 Si. Through its 4 Te, Si shares edges with 4 Ba, and corners with 4 Ba and 2 Si (Si–Te–Si 100°).", "The relaxed crystal is itself among the listed phases, one built by analogy with a form of Ba₂SnTe₅.", "No moments survive from a start with parallel spins.", "The band gap is indirect, from Γ to a point near k = (0.39, 0, 0.31). The least direct gap lies at Γ. Here k is in the reciprocal axes of the conventional cell.", "In r²SCAN+rVV10, a gap as narrow as this crystal's is often half the real one, or less."], "on_the_method": {"known_error": "On compounds with a large volume per atom in our tests, it missed measured formation enthalpies by 0.06 eV per atom and volumes by 1.7% on average. Its competing phases and elements may have used any of our builds. Put on one zero, their energies agreed within 0.13 meV per atom in nine of ten, but about one magnetic run in fifty ended in another state."}}, "run_times": {"relaxation_and_ground_state": ["The learned potential PET-MAD, first guess at the structure, which DFT may not use (32 atoms): 12 s on 4 vCPUs (Intel Xeon).", "r²SCAN+rVV10 single point, 2 runs (32 atoms, 12 k-points, spin-polarised): 18 s and 25 s (light settings) on 16 vCPUs (Intel Xeon).", "r²SCAN+rVV10 single point, 2 runs (32 atoms, 12 k-points): 32 s and 44 s (light settings) on 4 vCPUs (Intel Xeon).", "r²SCAN+rVV10 relaxation, 2 runs (32 atoms): 35 s (32 k-points, 4 steps) and 63 s (18 k-points, 7 steps) on 16 vCPUs (Intel Xeon).", "r²SCAN+rVV10 single point with band energies, 3 runs (32 atoms, 24 k-points): from 16 s (bands at 20 k-points) to 66 s (bands at 30 k-points) on 16 vCPUs, summing to 2.2 min.", "r²SCAN+rVV10+SOC single point with band energies (32 atoms, 12 k-points, bands at 14 k-points): 88 s on 16 vCPUs (Intel Xeon).", "Together these used 1.7 vCPU-hours."]}}